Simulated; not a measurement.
{"formula": "HfOSe", "space_group": "P2_13", "property": "effective masses", "method": {"name": "r²SCAN without spin–orbit coupling or phonons, as the bare bands' conductivity masses, averaged over each edge's carriers at 300 K", "program": "The DFT code and BoltzTraP2 26.3.1", "known_error": "In our tests against HSE06 with spin–orbit coupling, r²SCAN's mean masses were 8% off for the electrons of 12 semiconductors and 13% off for the holes of nine, which were mostly too light."}, "notes": ["The distance to the next band is the least at one k-point, among the states within 0.1 eV of the edge.", "Spin–orbit coupling splits a degenerate valence top, and in our tests on nine cubic crystals made the holes' density-of-states mass 1.8 times lighter.", "Coordinates of k are in the reciprocal axes of the conventional cell.", "The remaining notes are on the crystal's structure and ground state.", "The gap in r²SCAN is typically 20 to 30% too narrow, by our tests.", "With spin–orbit coupling a gap in r²SCAN is usually too narrow, so it needn't be nearer the real one than the gap without."], "values": {"electron_mass_mₑ": 1.1, "electron_density_of_states_mass_mₑ": 3.8, "effective_density_of_conduction_states_at_300_K_per_cm3": 1.9e+20, "conduction_bottom_at": "near k = (0.37, 0.37, 0.37)", "distance_to_the_next_conduction_band_eV": 0.0, "hole_mass_mₑ": 1.1, "hole_density_of_states_mass_mₑ": 2.1, "effective_density_of_valence_states_at_300_K_per_cm3": 7.9e+19, "valence_top_at": "Γ", "distance_to_the_next_valence_band_eV": 0.0}, "structure": {"cell": {"a": 5.806}, "sites": [["Hf", "4a", 0.3269, 0.3269, 0.3269], ["O", "4a", 0.9002, 0.9002, 0.9002], ["Se", "4a", 0.5902, 0.5902, 0.5902]], "relaxed_in": "r²SCAN", "starting_structure": "a calculated one from the Alexandria database"}, "ground_state": {"method": "r²SCAN", "program": "dft", "energy_above_hull_meV_per_atom": 65, "magnetic_order": "none"}, "notes_on_the_results": {"notes": ["Three bands meet at the valence top."]}, "run_times": {"this_property": ["r²SCAN single point with band energies, 2 runs (12 atoms, 54 k-points): 11 s (bands at 1 k-point) and 19 s (bands at 22 k-points) on 4 vCPUs (AMD EPYC).", "r²SCAN single point with band energies, 5 runs (12 atoms, 54 k-points): from 15 s (bands at 139 k-points) to 26 s (bands at 320 k-points) on 16 vCPUs (AMD EPYC), summing to 1.7 min.", "BoltzTraP2, band interpolation and Boltzmann transport (12 atoms, 7 bands, 459 irreducible k-points): 12 s on 4 vCPUs (AMD EPYC).", "Together these used 30 vCPU-minutes."]}}